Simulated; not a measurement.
{"formula": "SrIr2P2", "space_group": "P3_221", "property": "elastic stiffness", "method": {"name": "r²SCAN, from the stresses under strains of about 1% with the atoms relaxed, at 0 K", "program": "dft", "known_error": "In our tests of r²SCAN on semiconductors and insulators without moments, the bulk modulus was typically 6% from the measured one (167 crystals), and the shear modulus 4%, mostly too high (57)."}, "notes": ["The constants are the independent ones, in Voigt's notation, with x along a and y in the plane of a and b.", "The first three moduli are a polycrystal's, as Hill's means of Reuss's and Voigt's bounds, and they give the sound speeds and the Debye temperature. The hydrostatic bulk modulus is a single crystal's, in the limit of zero pressure. The minimum conductivity is Cahill's estimate of what vibrations alone would carry in the same solid fully disordered, at high temperature, and isn't the crystal's.", "An elastically stable crystal can still have unstable vibrations.", "The values leave out spin–orbit coupling.", "The remaining notes are on the crystal's structure and ground state.", "The ground state's two gaps alone don't show whether spin–orbit coupling has inverted the bands.", "With spin–orbit coupling a gap in r²SCAN is usually too narrow, unless the bands are inverted, so it needn't be nearer the real one than the gap without."], "caution": "The crystal's structure or ground state is in some doubt; see the notes after the results.", "values": {"bulk_modulus_GPa": 143, "shear_modulus_GPa": 58.7, "young_modulus_GPa": 155, "poisson_ratio": 0.32, "elastically_stable": true, "elastic_constants_GPa": {"C11": 202, "C12": 117, "C13": 98.4, "C33": 255, "C44": 75.3, "C14": 10.0}, "density_g_per_cm3": 9.54, "hydrostatic_bulk_modulus_GPa": 142, "bulk_modulus_bounds_GPa": [142, 143], "shear_modulus_bounds_GPa": [55.7, 61.7], "universal_anisotropy_index": 0.54, "bulk_over_shear_modulus": 2.43, "young_moduli_along_x_y_z_GPa": [123, 123, 194], "linear_compressibilities_along_x_y_z_per_TPa": [2.52, 2.52, 1.98], "longitudinal_sound_speed_km_per_s": 4.81, "transverse_sound_speed_km_per_s": 2.48, "mean_sound_speed_km_per_s": 2.78, "debye_temperature_K": 312, "minimum_lattice_thermal_conductivity_W_per_m_K": 0.77}, "structure": {"cell": {"a": 6.729, "c": 7.11}, "sites": [["Sr", "3a", 0.3997, 0, "2/3"], ["Ir", "3a", 0.8707, 0, "2/3"], ["Ir", "3b", 0.4902, 0, "1/6"], ["P", "6c", 0.1232, 0.7839, 0.0422]], "relaxed_in": "r²SCAN", "starting_structure": "a calculated one from the Materials Project"}, "ground_state": {"method": "r²SCAN", "program": "dft", "energy_above_hull_meV_per_atom": 0, "magnetic_order": "none"}, "notes_on_the_results": {"notes": ["The remaining notes are on the crystal's structure and ground state.", "In r²SCAN, a gap as narrow as this crystal's is often half the real one, or less."]}, "run_times": {"this_property": ["r²SCAN relaxation in a fixed cell for the elastic constants, 4 runs (15 atoms, 648 k-points): from 3.1 min to 4.2 min (both of those: 5 steps) on 16 vCPUs (AMD EPYC), summing to 15 min."]}}